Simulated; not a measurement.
{"formula": "Ti3VNi12", "space_group": "P4/mmm", "property": "relaxed structure and formation energy", "method": {"name": "r²SCAN", "program": "dft", "known_error": "On magnetic metals in our tests, it missed measured formation enthalpies by 0.08 eV per atom and volumes by 2% on average. Its competing phases and elements may have used any of our builds. Put on one zero, their energies agreed within 0.13 meV per atom in nine of ten, but about one magnetic run in fifty ended in another state."}, "notes": ["A learned potential took the relaxation's first steps, and DFT finished it. No distortion of lower symmetry was looked for, except any that an order of spins or orbitals brings, so the crystal may be unstable against one.", "The hull is built from a list of measured and predicted phases of these elements, in the same method. Most of those were relaxed by a learned potential and then loosely by DFT, which in a few left the potential's cell as it was.", "In our tests the cohesive energies of 22 transition metals missed by 0.4 eV per atom on average, and a compound carries its elements' errors in proportion.", "The states at the Fermi level are averaged over about 0.1 eV.", "A label such as Ti1 counts that element's sites, in the structure's order.", "The formation energy is relative to ω-Ti (lower in r²SCAN than its usual form), bcc V and ferromagnetic fcc Ni.", "Our list of phases has no other structure of this formula, so none was compared.", "r²SCAN can give a metal moments that are too large, or that the real one lacks, and can choose the wrong order."], "caution": "Some of these results are doubtful; see the notes after them.", "structure": {"cell": {"a": 3.559, "c": 14.282}, "sites": [["Ti", "1a", 0, 0, 0], ["Ti", "2g", 0, 0, 0.2514], ["V", "1b", 0, 0, 0.5], ["Ni", "1c", 0.5, 0.5, 0], ["Ni", "1d", 0.5, 0.5, 0.5], ["Ni", "2h", 0.5, 0.5, 0.2506], ["Ni", "4i", 0, 0.5, 0.1253], ["Ni", "4i", 0, 0.5, 0.3757]], "relaxed_in": "r²SCAN", "before_relaxation": {"source": "a calculated one from the Alexandria database", "space_group": "P4/mmm", "cell": {"a": 3.597, "c": 14.413}, "sites": [["Ti", "1a", 0, 0, 0], ["Ti", "2g", 0, 0, 0.2515], ["V", "1b", 0, 0, 0.5], ["Ni", "1c", 0.5, 0.5, 0], ["Ni", "1d", 0.5, 0.5, 0.5], ["Ni", "2h", 0.5, 0.5, 0.2509], ["Ni", "4i", 0, 0.5, 0.1253], ["Ni", "4i", 0, 0.5, 0.3767]]}}, "values": {"formation_energy_eV_per_atom": -0.371, "energy_above_hull_meV_per_atom": 34, "cohesive_energy_eV_per_atom": 5.03, "band_gap_eV": 0.0, "states_at_fermi_level_per_eV_per_atom": 0.27, "unenhanced_sommerfeld_coefficient_mJ_per_K2_per_mol_of_atoms": 0.64, "density_g_per_cm3": 8.25, "volume_Å3_per_atom": 11.31, "magnetic_order": "ferromagnetic", "kind_of_order_is_decided_in_this_method": false, "net_moment_μB_per_formula_unit": 1.31, "dimensions_of_bonding": 3, "is_polar": false, "nearest_neighbours_Å": {"Ni–Ni": 2.51, "Ti–Ni": 2.51, "V–Ni": 2.51}, "neighbours": {"Ti1 and Ti2": "12 Ni at 2.51 to 2.53 Å [cuboctahedron]", "V": "12 Ni (8 at 2.51 and 4 at 2.52 Å) [cuboctahedron]", "Ni1, Ni3 and Ni4": "4 Ti at 2.52 to 2.53 Å and 8 Ni at 2.52 Å [cuboctahedron]", "Ni2": "8 Ni at 2.51 Å and 4 V at 2.52 Å [cuboctahedron]", "Ni5": "2 V at 2.51 Å, 8 Ni (2 at 2.51 and 6 at 2.52 Å) and 2 Ti at 2.51 Å [cuboctahedron]"}, "shortest_distances_of_other_pairs_Å": {"Ti–V": 3.55, "Ti–Ti": 3.56, "V–V": 3.56}, "lowest_mixture_of_other_formulas": [{"formula": "TiNi3", "space_group": "P6_3/mmc", "share_of_atoms": 0.75, "formation_energy_eV_per_atom": -0.465, "structure_is_from": "the Materials Project"}, {"formula": "VNi3", "space_group": "I4/mmm", "share_of_atoms": 0.25, "formation_energy_eV_per_atom": -0.223, "structure_is_from": "the Materials Project"}], "energy_above_that_mixture_meV_per_atom": 34}, "notes_on_the_results": {"notes": ["The magnetic order is undecided, since the lowest states are too close to rank with confidence."]}, "run_times": {"relaxation_and_ground_state": ["The learned potential PET-OMat, first guess at the structure, which DFT may not use (16 atoms): 10 s on 4 vCPUs (AMD EPYC).", "r²SCAN single point, 5 runs (16 atoms): from 15 s (196 k-points, light settings) to 34 s (256 k-points, spin-polarised, light settings) on 4 vCPUs, summing to 2.1 min.", "r²SCAN single point, 10 runs (spin-polarised): from 14 s (32 atoms, 100 k-points, light settings) to 4.4 min (64 atoms, 64 k-points, light settings) on 16 vCPUs, summing to 10 min.", "r²SCAN relaxation (16 atoms, 256 k-points, spin-polarised, 5 steps): 26 s on 16 vCPUs (AMD EPYC).", "r²SCAN single point with band energies (16 atoms, 1,352 k-points, bands at 141 k-points, spin-polarised): 2.1 min on 16 vCPUs (Intel Xeon).", "Together these used 3.5 vCPU-hours."]}}